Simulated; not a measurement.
{"formula": "MgCl2", "space_group": "P-3m1", "property": "orbital make-up of the electronic states", "method": {"name": "r²SCAN+rVV10, with Löwdin's projections of the states", "program": "our DFT code", "known_error": "In our tests on 61 crystals, our DFT code and VASP agreed within 0.05 eV on a centre and 1 point on a share nine times in ten, but another choice of orbitals often changes a share by 10 to 60% of itself, and typically moves a centre by 0.1 eV, or by 0.3 for an early metal's d and 0.7 for a metal's p."}, "notes": ["Our DFT code projects the states on free atoms' orbitals, made orthogonal by Löwdin's method, and our own script averages over energy, so counts and shares are approximate.", "A shell's centre is the mean energy of the middle 80% of its filled states, over all its element's atoms, and its marks are the means around their 10% and 90% points. Its count includes its share of the bonds, so a formally empty shell has one too.", "Energies are from the valence-band top, and states are counted down to −17 eV. A shell may have gaps between its marks, so its centre is a mean and needn't be a level. Weight in a distant band can pull a mark far out, and the centre too.", "The shares of the highest filled and the lowest empty state are means over any states that are degenerate with them. Those within 0.3 eV can differ, since a flatter band nearby can outweigh that state.", "The remaining notes are on the crystal's structure and ground state.", "The gap of a halide in r²SCAN+rVV10 is typically 25 to 35% too narrow, by our tests."], "caution": "Some of these results are doubtful; see the notes after them.", "structure": {"cell": {"a": 3.622, "c": 5.83}, "sites": [["Mg", "1a", 0, 0, 0], ["Cl", "2d", "1/3", "2/3", 0.2347]], "relaxed_in": "r²SCAN+rVV10", "starting_structure": "a measured one from the Crystallography Open Database"}, "values": {"filled_shells": {"Cl 3p": {"electrons_per_atom": 5.7, "centre_eV": -1.53, "lower_mark_eV": -3.0, "upper_mark_eV": -0.5}}, "shares_within_0.3_eV_of_the_valence_band_top_percent": {"Cl 3p": 99, "the rest": 1}, "shares_within_0.3_eV_of_the_conduction_band_bottom_percent": {"Cl 3p": 9, "the rest": 91}, "shares_of_the_highest_filled_state_percent": {"Cl 3p": 100}, "shares_of_the_lowest_empty_state_percent": {"Cl 3p": 7, "the rest": 93}}, "ground_state": {"method": "r²SCAN+rVV10", "program": "our DFT code", "energy_above_hull_meV_per_atom": 0, "magnetic_order": "none"}, "notes_on_the_results": {"notes": ["The rest of the states lies in shells that aren't named, such as most elements' outer s, or in no orbital, as between the atoms. At the conduction-band bottom it is so large that the named shells are a poor description. Most metals' empty p shells aren't projected on, so their neighbours' counts and shares take in part of that weight."]}, "run_times": {"this_property": ["Our DFT code, r²SCAN+rVV10 single point with density of states (3 atoms, 320 k-points, 3,240-point k-mesh for the density of states): 7 s on 4 vCPUs (AMD EPYC)."]}}